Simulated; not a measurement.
{"formula": "ZrSnF6", "space_group": "P2/c", "property": "Seebeck coefficient against doping and temperature", "of": {"carriers": "electrons"}, "method": {"name": "Boltzmann equation at a constant relaxation time, on r²SCAN's bands with spin–orbit coupling and without rVV10", "program": "The DFT code and BoltzTraP2 26.3.1"}, "notes": ["BoltzTraP2 interpolated the bands from 143 k-points that symmetry leaves distinct, and misses further points near the edges by about 1 meV.", "Each mass is that of one parabolic band with as many electrons and the same conductivity or Seebeck coefficient.", "While one sign of carrier conducts, the coefficient depends on how the relaxation time changes with energy, and not on its length. The second set of values has scattering in proportion to the density of states, which in doped crystals missed measurements by more, nearly always falling short, and sometimes had the wrong sign.", "The highest power factor is sought among the dopings of 10¹⁷ to 10²¹ per cm³ that give the coefficient the carriers' own sign, and leave the Fermi level within 0.5 eV of the gap.", "Doping only moves the Fermi level in the static crystal's bands, which is crude at 10²¹ per cm³. Phonon drag and polarons are left out, and whether the crystal can be so doped or so heated isn't calculated.", "The remaining notes are on the crystal's structure and ground state.", "The gap of a halide in r²SCAN+rVV10 is typically 25 to 35% too narrow, by our tests."], "caution": "Some of these results are doubtful; see the notes after them.", "values": {"net_doping_per_cm3": [1e+18, 1e+19, 1e+20, 1e+21], "seebeck_coefficient_microvolt_per_K": {"300 K": [-593, -396, -209, -63], "600 K": [-684, -486, -290, -110], "900 K": [-735, -536, -339, -150]}, "seebeck_coefficient_with_scattering_by_density_of_states_microvolt_per_K": {"300 K": [-524, -327, -146, -27], "600 K": [-620, -422, -228, -56], "900 K": [-678, -479, -283, -97]}, "seebeck_coefficient_by_axis_microvolt_per_K": {"best conducting": {"300 K": [-596, -399, -212, -68], "600 K": [-690, -492, -297, -117], "900 K": [-741, -543, -346, -157]}, "second": {"300 K": [-593, -396, -208, -49], "600 K": [-670, -472, -275, -83], "900 K": [-711, -513, -315, -119]}, "third": {"300 K": [-552, -354, -161, 3], "600 K": [-636, -438, -243, -98], "900 K": [-723, -525, -330, -174]}}, "conductivity_over_relaxation_time_1e18_per_ohm_m_s": {"300 K": [0.019, 0.19, 1.8, 14], "600 K": [0.015, 0.15, 1.4, 11], "900 K": [0.01, 0.1, 1.0, 8.2]}, "conductivity_over_relaxation_time_by_axis_1e18_per_ohm_m_s": {"best conducting": {"300 K": [0.041, 0.41, 4.0, 33], "600 K": [0.033, 0.33, 3.2, 26], "900 K": [0.024, 0.24, 2.4, 20]}, "second": {"300 K": [0.013, 0.13, 1.3, 9.4], "600 K": [0.0097, 0.097, 0.93, 6.6], "900 K": [0.0063, 0.062, 0.6, 4.5]}, "third": {"300 K": [0.0031, 0.031, 0.27, 0.82], "600 K": [0.0016, 0.016, 0.15, 0.76], "900 K": [0.00098, 0.0098, 0.094, 0.68]}}, "fermi_level_above_the_conduction_band_bottom_eV": {"300 K": [-0.11, -0.05, 0.02, 0.14], "600 K": [-0.29, -0.17, -0.05, 0.11], "900 K": [-0.5, -0.32, -0.14, 0.06]}, "conductivity_mass_in_electron_masses": {"300 K": [1.5, 1.5, 1.5, 1.9], "600 K": [1.9, 1.9, 2.0, 2.5], "900 K": [2.7, 2.7, 2.8, 3.4]}, "seebeck_mass_in_electron_masses": {"300 K": [2.2, 2.2, 2.2, 2.1], "600 K": [2.2, 2.2, 2.2, 2.0], "900 K": [2.2, 2.2, 2.2, 2.0]}, "highest_power_factor_over_relaxation_time_1e10_W_per_m_K2_s": {"300 K": 9.2, "600 K": 17, "900 K": 20}, "doping_at_that_power_factor_per_cm3": {"300 K": 3e+20, "600 K": 4e+20, "900 K": 6e+20}, "seebeck_coefficient_at_that_power_factor_microvolt_per_K": {"300 K": -139, "600 K": -176, "900 K": -187}, "gap_of_these_bands_eV": 4.24}, "structure": {"cell": {"a": 6.614, "b": 5.128, "c": 7.319, "beta": 120.01}, "sites": [["Zr", "2e", 0, 0.02, 0.25], ["Sn", "2f", 0.5, 0.5294, 0.25], ["F", "4g", 0.1074, 0.1955, 0.0262], ["F", "4g", 0.2351, 0.3075, 0.4157], ["F", "4g", 0.3083, 0.1689, 0.8099]], "relaxed_in": "r²SCAN+rVV10", "starting_structure": "a measured one from the Crystallography Open Database"}, "ground_state": {"method": "r²SCAN+rVV10", "program": "dft", "energy_above_hull_meV_per_atom": 0, "magnetic_order": "none"}, "notes_on_the_results": {"notes": ["The bands have a gap of 4.24 eV, against a gap of 4.27 eV without spin–orbit coupling.", "Within 0.3 eV of their bottom, the conduction bands have minima at the zone-boundary point k = (0.5, 0.5, 0) (one valley) and at the zone-boundary point k = (0.5, 0.5, 0) (one valley, 0.28 eV higher). Here k is in the reciprocal axes of the conventional cell. Valleys with a barrier of under 15 meV between them count as one.", "The values without an axis are for grains of all orientations side by side. In so low a symmetry the axes are the conductivity's principal ones, which are found anew at each doping and temperature. It can conduct under 5% as well along the third as it does at best, so the coefficient there is of little use.", "The remaining notes are on the crystal's structure and ground state.", "Only estimates put some other structures of this formula higher, so one may still be lower. They rest partly on a stored DFT result in the DFT code's r²SCAN, shifted by a fit to the scale of the DFT code's r²SCAN+rVV10, and partly on a structure that a learned potential relaxed, and DFT didn't."], "on_the_method": {"known_error": "In our only tests with gaps over 1 eV in r²SCAN, on three oxides and TiCoSb, whose gaps reach 2.2 eV, it fell short of all 14 measured coefficients, typically by a third."}}, "run_times": {"this_property": ["r²SCAN single point (16 atoms, 48 k-points): 8 s on 4 vCPUs (AMD EPYC).", "r²SCAN single point (16 atoms, 180 k-points): 6 s on 16 vCPUs (AMD EPYC).", "r²SCAN single point with band energies (16 atoms, 48 k-points, bands at 103 k-points): 12 s on 16 vCPUs (Intel Xeon).", "r²SCAN single point with band energies, 2 runs (16 atoms, 48 k-points): 11 s (bands at 18 k-points) and 12 s (bands at 33 k-points) on 4 vCPUs (AMD EPYC).", "r²SCAN+SOC single point with band energies, 2 runs (16 atoms, 48 k-points): 19 s (bands at 56 k-points) and 33 s (bands at 119 k-points) on 16 vCPUs (AMD EPYC).", "BoltzTraP2, band interpolation and Boltzmann transport (16 atoms, 7 bands, 143 irreducible k-points): 4 s on 4 vCPUs (AMD EPYC).", "BoltzTraP2, band interpolation and search for valleys (16 atoms, 7 bands, 143 irreducible k-points): 2 s on 4 vCPUs (AMD EPYC).", "Together these used 21 vCPU-minutes."]}}